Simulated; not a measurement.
{"formula": "ZrB2", "space_group": "P6/mmm", "property": "relaxed structure and ground state", "method": {"name": "vdW-DF3-opt2", "program": "VASP 6.6.1", "in_general": "The crystal is relaxed with density functional theory in VASP, a plane-wave PAW code, using vdW-DF3-opt2, a nonlocal van der Waals functional, with spin. DFT starts from a learned potential's guess (PET-MAD or PET-OMat) where that lies near the starting structure, and from the starting structure too where the guess goes far. A few collinear magnetic orders are tried wherever a moment survives, and the relaxation keeps the starting symmetry unless such an order lowers it. All this is at 0 K, for perfectly ordered crystals, without zero-point energy, spin–orbit coupling or a Hubbard U. VASP gives the energies, forces and stresses, and our own optimiser moves the atoms and the cell, with the stress corrected for the finite cutoff."}, "values": {"volume_Å3_per_atom": 10.19, "density_g_per_cm3": 6.13, "formation_energy_eV_per_atom": -1.055, "band_gap_eV": 0.0, "magnetic_order": "none"}, "structure": {"cell": {"a": 3.161, "c": 3.534}, "sites": [["Zr", "1a", 0, 0, 0], ["B", "2d", "1/3", "2/3", 0.5]], "relaxed_in": "vdW-DF3-opt2", "starting_structure": "a measured one from the Crystallography Open Database", "before_relaxation": {"space_group": "P6/mmm", "cell": {"a": 3.165, "c": 3.52}, "sites": [["Zr", "1a", 0, 0, 0], ["B", "2d", "1/3", "2/3", 0.5]]}}, "measured": ["Measured at an unlisted temperature: a = 3.165 Å and c = 3.520 Å (Inorganic Materials (USSR) 8, 669, 1972; COD 1510856). The relaxed volume is 0.1% larger."], "notes_on_the_results": {"notes": ["Relaxed ZrB₂: space group P6/mmm, 3 atoms in the primitive cell, 10.19 Å³ per atom, 6.13 g/cm³", "Neighbours: Zr has 12 B at 2.54 Å and 8 Zr (6 at 3.16 and 2 at 3.53 Å). B has 3 B at 1.83 Å and 6 Zr at 2.54 Å.", "Formation energy: −1.055 eV per atom, from hcp Zr (space group P6_3/mmc) and α-rhombohedral B (space group R-3m).", "Magnetism: no moments. No lower state came from starting with parallel spins.", "Band gap (vdW-DF3-opt2): none, so it is a metal. Its electrons could fill whole bands, but these overlap the next by at least 1.38 eV. The density of states at the Fermi level, averaged over about 0.1 eV, is 0.09 per eV per atom."]}, "run_times": {"this_calculation": ["VASP, vdW-DF3-opt2 single point, 3 runs (3 atoms, light settings): from 11 s (900 k-points) to 18 s (180 k-points, spin-polarised) on 16 vCPUs, summing to 45 s.", "The learned potential PET-OMat, finite-difference Hessian to precondition DFT's relaxation, 2 runs (3 atoms): 11 s each on 4 vCPUs (AMD EPYC).", "VASP, vdW-DF3-opt2 relaxation, 2 runs (3 atoms, 3 steps): 32 s (900 k-points) and 55 s (4,335 k-points) on 16 vCPUs.", "VASP, vdW-DF3-opt2 single point with band energies (3 atoms, 1,617 k-points, bands at 288 k-points): 29 s on 16 vCPUs (AMD EPYC).", "Together these used 44 vCPU-minutes."]}}